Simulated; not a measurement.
{"material": "amorphous Y₀.₉Ti₀.₁O₁.₅₅ on GaN", "family": "amorphous insulators on GaN and silicon carbide", "design": {"channel": "GaN", "host": "Y", "guest": "Ti", "share": 0.1, "nitrogen": 0}, "what": "one periodic stack of amorphous Y₀.₉Ti₀.₁O₁.₅₅ and GaN(0001), with two interfaces", "formula": "Ga120Ti4Y36H18N120O71", "method": "Quenched from the melt with the learned potential PET-MAD, and partly relaxed in r²SCAN with the channel's inner planes held. The barriers use this stack's line-up, HSE06 edges for the channel, and dielectric-dependent PBE0 edges for the vibrating glass. The channel is two mirrored halves, whose backs are capped with hydrogen and face each other across a gap.", "check_against_measurements": {"summary": "Barriers for holes were compared with 18 photoemission values from three groups, mostly of simple oxides on GaN. A change of insulator within one group's values was 0.63 eV off, against 1.03 eV for predicting no change, but among the metal oxides alone it was hardly better than predicting no change. Barriers for electrons failed the same check (1.6 eV off, no better than no change), and oxynitrides, the interface's own dipole and the other properties are unchecked.", "properties": {"barrier for holes": {"bar": "missed, with an error in a change of 0.63 eV, where 0.5 was allowed and predicting no change gives 1.03", "least_change_taken_as_resolved": "0.65 eV"}}, "failed": {"barrier for electrons": "an error in a change of 1.63 eV, against a bar of 0.50 and 1.60 for predicting no change"}}, "known_limit": "Against 12 measured cases on GaN and SiC, ten of this method's conduction edges were within about 0.8 eV, as often high as low. MgO's was about 3 eV too low, and that of an oxide of Al and Ti 1.5 eV too high. So a change in the barrier for electrons between insulators was no better than predicting none.", "caveats": ["By our own rule, a cell is partly crystallised if its cations' strongest Bragg peak is over half a perfect crystal's. Glassy ones have 0.15 to 0.4 of it, and some lie between.", "The hybrid's gaps of these glasses can miss those of real films by about 2 eV either way. Silica's is 9.9 eV against a measured 8.9 (Afanas'ev and Stesmans, 2000), and MgO's barriers on GaN are 2.3 eV for holes and 0.1 for electrons, against a measured 1.2 and 2.8 (Supardan and colleagues, 2019)."], "quench_ps": 13.8, "partly_crystallised": false, "strongest_bragg_peak_of_the_cations": 0.438, "barriers_ev": {"electrons": 1.623, "holes": 0.964}, "r2scan_gap_at_one_k_point_ev": 2.382, "largest_force_left_ev_angstrom": 1.591, "structure_from_learned_potential": {"lattice_angstrom": [[9.567, 5.524, 0.0], [-9.567, 5.524, 0.0], [0.0, 0.0, 45.903]], "sites_fractional": [["Ga", 0.0029, 0.5001, 0.607], ["Ga", 0.1714, 0.8377, 0.6113], ["Ga", 0.0078, 0.0036, 0.6122], ["Ga", 0.1634, 0.3268, 0.6113], ["Ga", 0.3341, 0.6714, 0.6111], ["Ga", 0.3331, 0.1714, 0.6097], ["Ga", 0.5046, 0.5007, 0.6113], ["Ga", 0.6694, 0.8334, 0.612], ["Ga", 0.5022, 0.0023, 0.6117], ["Ga", 0.6687, 0.3348, 0.6131], ["Ga", 0.8357, 0.6686, 0.6096], ["Ga", 0.8341, 0.167, 0.6118], ["N", 0.1695, 0.6705, 0.5962], ["N", 0.3358, 0.0032, 0.5976], ["N", 0.1672, 0.1669, 0.5956], ["N", 0.3332, 0.4999, 0.5987], ["N", 0.5039, 0.8361, 0.5976], ["N", 0.5043, 0.3352, 0.5972], ["N", 0.6693, 0.6687, 0.5971], ["N", 0.8368, 0.0004, 0.5984], ["N", 0.6684, 0.1685, 0.5978], ["N", 0.8325, 0.4995, 0.5967], ["N", 0.0033, 0.8359, 0.5973], ["N", 0.0006, 0.3313, 0.5966], ["Ga", 0.1678, 0.668, 0.554], ["Ga", 0.3338, 0.0004, 0.5548], ["Ga", 0.1663, 0.1665, 0.554], ["Ga", 0.3331, 0.4997, 0.5554], ["Ga", 0.5009, 0.834, 0.5549], ["Ga", 0.5011, 0.3337, 0.5547], ["Ga", 0.6668, 0.6672, 0.5546], ["Ga", 0.834, 0.0, 0.5554], ["Ga", 0.667, 0.1672, 0.5552], ["Ga", 0.8319, 0.4993, 0.5543], ["Ga", 0.0008, 0.8343, 0.5547], ["Ga", 0.0001, 0.332, 0.5542], ["N", 0.0, 0.5, 0.5407], ["N", 0.1667, 0.8333, 0.5407], ["N", 0.0, 0.0, 0.5407], ["N", 0.1667, 0.3333, 0.5407], ["N", 0.3333, 0.6667, 0.5407], ["N", 0.3333, 0.1667, 0.5407], ["N", 0.5, 0.5, 0.5407], ["N", 0.6667, 0.8333, 0.5407], ["N", 0.5, 0.0, 0.5407], ["N", 0.6667, 0.3333, 0.5407], ["N", 0.8333, 0.6667, 0.5407], ["N", 0.8333, 0.1667, 0.5407], ["Ga", 0.0, 0.5, 0.4981], ["Ga", 0.1667, 0.8333, 0.4981], ["Ga", 0.0, 0.0, 0.4981], ["Ga", 0.1667, 0.3333, 0.4981], ["Ga", 0.3333, 0.6667, 0.4981], ["Ga", 0.3333, 0.1667, 0.4981], ["Ga", 0.5, 0.5, 0.4981], ["Ga", 0.6667, 0.8333, 0.4981], ["Ga", 0.5, 0.0, 0.4981], ["Ga", 0.6667, 0.3333, 0.4981], ["Ga", 0.8333, 0.6667, 0.4981], ["Ga", 0.8333, 0.1667, 0.4981], ["N", 0.1667, 0.6667, 0.4841], ["N", 0.3333, 1.0, 0.4841], ["N", 0.1667, 0.1667, 0.4841], ["N", 0.3333, 0.5, 0.4841], ["N", 0.5, 0.8333, 0.4841], ["N", 0.5, 0.3333, 0.4841], ["N", 0.6667, 0.6667, 0.4841], ["N", 0.8333, 1.0, 0.4841], ["N", 0.6667, 0.1667, 0.4841], ["N", 0.8333, 0.5, 0.4841], ["N", 0.0, 0.8333, 0.4841], ["N", 1.0, 0.3333, 0.4841], ["Ga", 0.1667, 0.6667, 0.4415], ["Ga", 0.3333, 1.0, 0.4415], ["Ga", 0.1667, 0.1667, 0.4415], ["Ga", 0.3333, 0.5, 0.4415], ["Ga", 0.5, 0.8333, 0.4415], ["Ga", 0.5, 0.3333, 0.4415], ["Ga", 0.6667, 0.6667, 0.4415], ["Ga", 0.8333, 1.0, 0.4415], ["Ga", 0.6667, 0.1667, 0.4415], ["Ga", 0.8333, 0.5, 0.4415], ["Ga", 0.0, 0.8333, 0.4415], ["Ga", 1.0, 0.3333, 0.4415], ["N", 0.0, 0.5, 0.4276], ["N", 0.1667, 0.8333, 0.4276], ["N", 0.0, 0.0, 0.4276], ["N", 0.1667, 0.3333, 0.4276], ["N", 0.3333, 0.6667, 0.4276], ["N", 0.3333, 0.1667, 0.4276], ["N", 0.5, 0.5, 0.4276], ["N", 0.6667, 0.8333, 0.4276], ["N", 0.5, 0.0, 0.4276], ["N", 0.6667, 0.3333, 0.4276], ["N", 0.8333, 0.6667, 0.4276], ["N", 0.8333, 0.1667, 0.4276], ["Ga", 0.0, 0.5, 0.3849], ["Ga", 0.1667, 0.8333, 0.3849], ["Ga", 0.0, 0.0, 0.3849], ["Ga", 0.1667, 0.3333, 0.3849], ["Ga", 0.3333, 0.6667, 0.3849], ["Ga", 0.3333, 0.1667, 0.3849], ["Ga", 0.5, 0.5, 0.3849], ["Ga", 0.6667, 0.8333, 0.3849], ["Ga", 0.5, 0.0, 0.3849], ["Ga", 0.6667, 0.3333, 0.3849], ["Ga", 0.8333, 0.6667, 0.3849], ["Ga", 0.8333, 0.1667, 0.3849], ["N", 0.1667, 0.6667, 0.371], ["N", 0.3333, 1.0, 0.371], ["N", 0.1667, 0.1667, 0.371], ["N", 0.3333, 0.5, 0.371], ["N", 0.5, 0.8333, 0.371], ["N", 0.5, 0.3333, 0.371], ["N", 0.6667, 0.6667, 0.371], ["N", 0.8333, 1.0, 0.371], ["N", 0.6667, 0.1667, 0.371], ["N", 0.8333, 0.5, 0.371], ["N", 0.0, 0.8333, 0.371], ["N", 1.0, 0.3333, 0.371], ["H", 0.3333, 1.0, 0.3488], ["H", 0.1667, 0.1667, 0.3488], ["H", 0.3333, 0.5, 0.3488], ["H", 0.5, 0.8333, 0.3488], ["H", 0.6667, 0.6667, 0.3488], ["H", 0.6667, 0.1667, 0.3488], ["H", 0.8333, 0.5, 0.3488], ["H", 0.0, 0.8333, 0.3488], ["H", 1.0, 0.3333, 0.3488], ["Ga", 0.994, 0.4972, 0.0023], ["Ga", 0.1619, 0.8286, 0.9991], ["Ga", 0.0002, 0.0002, 0.0082], ["Ga", 0.1604, 0.3306, 0.9987], ["Ga", 0.3301, 0.6662, 0.9995], ["Ga", 0.3346, 0.1676, 0.0013], ["Ga", 0.497, 0.4992, 0.9992], ["Ga", 0.66, 0.834, 0.9987], ["Ga", 0.4891, 0.996, 0.9978], ["Ga", 0.6677, 0.3348, 0.0006], ["Ga", 0.8268, 0.664, 0.0017], ["Ga", 0.83, 0.1662, 0.0003], ["N", 0.1624, 0.6655, 0.0139], ["N", 0.326, 0.9963, 0.0139], ["N", 0.1672, 0.1676, 0.0147], ["N", 0.3281, 0.4965, 0.0132], ["N", 0.4949, 0.8346, 0.0139], ["N", 0.5004, 0.3345, 0.014], ["N", 0.6601, 0.6684, 0.014], ["N", 0.8312, 0.9993, 0.0133], ["N", 0.66, 0.1617, 0.0129], ["N", 0.8306, 0.5004, 0.0159], ["N", 0.9985, 0.832, 0.0144], ["N", 0.9958, 0.3293, 0.0147], ["Ga", 0.1669, 0.6668, 0.0565], ["Ga", 0.333, 0.9991, 0.0564], ["Ga", 0.1689, 0.1691, 0.0576], ["Ga", 0.333, 0.4998, 0.0559], ["Ga", 0.499, 0.8337, 0.0561], ["Ga", 0.5008, 0.3344, 0.0566], ["Ga", 0.665, 0.6669, 0.0564], ["Ga", 0.8307, 0.9995, 0.0572], ["Ga", 0.6649, 0.1655, 0.056], ["Ga", 0.833, 0.4996, 0.0575], ["Ga", 0.0004, 0.8313, 0.0576], ["Ga", 0.0001, 0.3328, 0.0568], ["N", 0.0, 0.5, 0.0705], ["N", 0.1667, 0.8333, 0.0705], ["N", 0.0, 0.0, 0.0705], ["N", 0.1667, 0.3333, 0.0705], ["N", 0.3333, 0.6667, 0.0705], ["N", 0.3333, 0.1667, 0.0705], ["N", 0.5, 0.5, 0.0705], ["N", 0.6667, 0.8333, 0.0705], ["N", 0.5, 0.0, 0.0705], ["N", 0.6667, 0.3333, 0.0705], ["N", 0.8333, 0.6667, 0.0705], ["N", 0.8333, 0.1667, 0.0705], ["Ga", 0.0, 0.5, 0.1132], ["Ga", 0.1667, 0.8333, 0.1132], ["Ga", 0.0, 0.0, 0.1132], ["Ga", 0.1667, 0.3333, 0.1132], ["Ga", 0.3333, 0.6667, 0.1132], ["Ga", 0.3333, 0.1667, 0.1132], ["Ga", 0.5, 0.5, 0.1132], ["Ga", 0.6667, 0.8333, 0.1132], ["Ga", 0.5, 0.0, 0.1132], ["Ga", 0.6667, 0.3333, 0.1132], ["Ga", 0.8333, 0.6667, 0.1132], ["Ga", 0.8333, 0.1667, 0.1132], ["N", 0.1667, 0.6667, 0.1271], ["N", 0.3333, 1.0, 0.1271], ["N", 0.1667, 0.1667, 0.1271], ["N", 0.3333, 0.5, 0.1271], ["N", 0.5, 0.8333, 0.1271], ["N", 0.5, 0.3333, 0.1271], ["N", 0.6667, 0.6667, 0.1271], ["N", 0.8333, 1.0, 0.1271], ["N", 0.6667, 0.1667, 0.1271], ["N", 0.8333, 0.5, 0.1271], ["N", 0.0, 0.8333, 0.1271], ["N", 1.0, 0.3333, 0.1271], ["Ga", 0.1667, 0.6667, 0.1697], ["Ga", 0.3333, 1.0, 0.1697], ["Ga", 0.1667, 0.1667, 0.1697], ["Ga", 0.3333, 0.5, 0.1697], ["Ga", 0.5, 0.8333, 0.1697], ["Ga", 0.5, 0.3333, 0.1697], ["Ga", 0.6667, 0.6667, 0.1697], ["Ga", 0.8333, 1.0, 0.1697], ["Ga", 0.6667, 0.1667, 0.1697], ["Ga", 0.8333, 0.5, 0.1697], ["Ga", 0.0, 0.8333, 0.1697], ["Ga", 1.0, 0.3333, 0.1697], ["N", 0.0, 0.5, 0.1837], ["N", 0.1667, 0.8333, 0.1837], ["N", 0.0, 0.0, 0.1837], ["N", 0.1667, 0.3333, 0.1837], ["N", 0.3333, 0.6667, 0.1837], ["N", 0.3333, 0.1667, 0.1837], ["N", 0.5, 0.5, 0.1837], ["N", 0.6667, 0.8333, 0.1837], ["N", 0.5, 0.0, 0.1837], ["N", 0.6667, 0.3333, 0.1837], ["N", 0.8333, 0.6667, 0.1837], ["N", 0.8333, 0.1667, 0.1837], ["Ga", 0.0, 0.5, 0.2263], ["Ga", 0.1667, 0.8333, 0.2263], ["Ga", 0.0, 0.0, 0.2263], ["Ga", 0.1667, 0.3333, 0.2263], ["Ga", 0.3333, 0.6667, 0.2263], ["Ga", 0.3333, 0.1667, 0.2263], ["Ga", 0.5, 0.5, 0.2263], ["Ga", 0.6667, 0.8333, 0.2263], ["Ga", 0.5, 0.0, 0.2263], ["Ga", 0.6667, 0.3333, 0.2263], ["Ga", 0.8333, 0.6667, 0.2263], ["Ga", 0.8333, 0.1667, 0.2263], ["N", 0.1667, 0.6667, 0.2403], ["N", 0.3333, 1.0, 0.2403], ["N", 0.1667, 0.1667, 0.2403], ["N", 0.3333, 0.5, 0.2403], ["N", 0.5, 0.8333, 0.2403], ["N", 0.5, 0.3333, 0.2403], ["N", 0.6667, 0.6667, 0.2403], ["N", 0.8333, 1.0, 0.2403], ["N", 0.6667, 0.1667, 0.2403], ["N", 0.8333, 0.5, 0.2403], ["N", 0.0, 0.8333, 0.2403], ["N", 1.0, 0.3333, 0.2403], ["H", 0.3333, 1.0, 0.2625], ["H", 0.1667, 0.1667, 0.2625], ["H", 0.3333, 0.5, 0.2625], ["H", 0.5, 0.8333, 0.2625], ["H", 0.6667, 0.6667, 0.2625], ["H", 0.6667, 0.1667, 0.2625], ["H", 0.8333, 0.5, 0.2625], ["H", 0.0, 0.8333, 0.2625], ["H", 1.0, 0.3333, 0.2625], ["O", 0.8504, 0.6644, 0.6506], ["O", 0.9253, 0.5958, 0.9119], ["Y", 0.0431, 0.9245, 0.7312], ["Y", 0.0277, 0.5394, 0.7415], ["O", 0.4982, 0.6941, 0.7671], ["Y", 0.9841, 0.6157, 0.8653], ["O", 0.4493, 0.9967, 0.9576], ["Y", 0.9102, 0.0678, 0.8019], ["O", 0.6344, 0.5346, 0.7272], ["O", 0.1565, 0.232, 0.8896], ["O", 0.9732, 0.7092, 0.7525], ["Y", 0.7091, 0.8575, 0.7448], ["O", 0.5663, 0.1982, 0.7171], ["O", 0.9264, 0.3122, 0.72], ["O", 0.2849, 0.3416, 0.7032], ["O", 0.9864, 0.4722, 0.9627], ["O", 0.4943, 0.0014, 0.6521], ["O", 0.0431, 0.2951, 0.7875], ["O", 0.4974, 0.4927, 0.9588], ["Y", 0.9328, 0.4015, 0.8066], ["O", 0.9657, 0.0356, 0.7572], ["O", 0.6912, 0.2207, 0.9136], ["O", 0.5548, 0.0555, 0.8591], ["O", 0.002, 0.4257, 0.8528], ["O", 0.825, 0.1673, 0.9587], ["Y", 0.4721, 0.1581, 0.6751], ["O", 0.2947, 0.4746, 0.827], ["Y", 0.7113, 0.1777, 0.7452], ["Y", 0.9495, 0.7951, 0.9274], ["Y", 0.2946, 0.6118, 0.7915], ["O", 0.1913, 0.6467, 0.884], ["O", 0.7349, 0.9207, 0.8323], ["O", 0.1149, 0.0234, 0.9295], ["Y", 0.6071, 0.7202, 0.8105], ["O", 0.8305, 0.8299, 0.7075], ["O", 0.7288, 0.3776, 0.8661], ["O", 0.2175, 0.5085, 0.7462], ["Y", 0.8527, 0.3422, 0.6772], ["Y", 0.1448, 0.0237, 0.8669], ["O", 0.8021, 0.1923, 0.8233], ["O", 0.7121, 0.0139, 0.774], ["Y", 0.095, 0.2652, 0.7413], ["Y", 0.9975, 0.1525, 0.9246], ["O", 0.3276, 0.0068, 0.9012], ["Y", 0.4294, 0.5032, 0.7396], ["Ti", 0.8401, 0.3243, 0.9404], ["O", 0.839, 0.1726, 0.6521], ["O", 0.7869, 0.7757, 0.7823], ["Y", 0.686, 0.502, 0.9304], ["Y", 0.1952, 0.4411, 0.8703], ["Y", 0.8105, 0.2299, 0.8706], ["Y", 0.621, 0.0022, 0.9289], ["Y", 0.6361, 0.4643, 0.8367], ["Y", 0.1516, 0.5783, 0.9302], ["Y", 0.5893, 0.0259, 0.8118], ["Y", 0.6815, 0.6358, 0.6842], ["Y", 0.2924, 0.2876, 0.8104], ["O", 0.6787, 0.9878, 0.7099], ["Y", 0.3649, 0.8417, 0.8655], ["O", 0.3394, 0.6821, 0.6512], ["Y", 0.3179, 0.322, 0.9303], ["O", 0.4937, 0.6568, 0.7012], ["O", 0.6445, 0.8622, 0.96], ["O", 0.041, 0.1128, 0.7042], ["O", 0.6685, 0.3256, 0.6539], ["O", 0.8085, 0.0489, 0.899], ["O", 0.0019, 0.5067, 0.6474], ["O", 0.0337, 0.0241, 0.6521], ["O", 0.3421, 0.1676, 0.9609], ["O", 0.7074, 0.356, 0.9613], ["O", 0.517, 0.8235, 0.8989], ["Ti", 0.0084, 0.6637, 0.6634], ["O", 0.7076, 0.7019, 0.9153], ["O", 0.1601, 0.8192, 0.6519], ["O", 0.3266, 0.1887, 0.6495], ["O", 0.2607, 0.076, 0.7037], ["O", 0.156, 0.8302, 0.9573], ["O", 0.9663, 0.5853, 0.6987], ["O", 0.8275, 0.4036, 0.7651], ["O", 0.9478, 0.8579, 0.8805], ["O", 0.6757, 0.8325, 0.653], ["O", 0.8259, 0.6715, 0.9632], ["O", 0.5576, 0.4868, 0.7945], ["Y", 0.7531, 0.5646, 0.767], ["O", 0.1023, 0.0909, 0.8258], ["Y", 0.3323, 0.4983, 0.6694], ["Y", 0.069, 0.7936, 0.7973], ["O", 0.4196, 0.2579, 0.8437], ["O", 0.1613, 0.3088, 0.6515], ["O", 0.9785, 0.3483, 0.9123], ["O", 0.3035, 0.5046, 0.913], ["O", 0.109, 0.6208, 0.7893], ["Y", 0.856, 0.0098, 0.6777], ["Ti", 0.1882, 0.1716, 0.6779], ["Ti", 0.2856, 0.0032, 0.9407], ["O", 0.1613, 0.8384, 0.8455], ["O", 0.426, 0.7957, 0.8217], ["O", 0.5379, 0.133, 0.7778], ["O", 0.2016, 0.962, 0.7669], ["O", 0.1397, 0.2891, 0.9601], ["Y", 0.5136, 0.2088, 0.8807], ["O", 0.8703, 0.5826, 0.8197], ["Y", 0.5128, 0.8448, 0.6778], ["O", 0.6277, 0.6383, 0.8518], ["Y", 0.5021, 0.6712, 0.9327], ["Y", 0.7347, 0.8355, 0.8762], ["Y", 0.3846, 0.1416, 0.7493], ["O", 0.3065, 0.2867, 0.7623], ["O", 0.5162, 0.5107, 0.6512], ["O", 0.4995, 0.361, 0.9072], ["O", 0.328, 0.6683, 0.9601]]}, "structure_after_r2scan": {"lattice_angstrom": [[9.567, 5.524, 0.0], [-9.567, 5.524, 0.0], [0.0, 0.0, 45.903]], "sites_fractional": [["Ga", 0.0023, 0.4986, 0.6071], ["Ga", 0.1704, 0.8354, 0.6113], ["Ga", 0.0072, 0.0022, 0.6125], ["Ga", 0.163, 0.3251, 0.6112], ["Ga", 0.3343, 0.6702, 0.6112], ["Ga", 0.3326, 0.1695, 0.6098], ["Ga", 0.5052, 0.4996, 0.6113], ["Ga", 0.6693, 0.8324, 0.6123], ["Ga", 0.5017, 0.0006, 0.6118], ["Ga", 0.6683, 0.3329, 0.613], ["Ga", 0.8352, 0.6667, 0.61], ["Ga", 0.8339, 0.1656, 0.6121], ["N", 0.1692, 0.6688, 0.5963], ["N", 0.3352, 0.0014, 0.5976], ["N", 0.167, 0.1652, 0.5957], ["N", 0.3335, 0.4987, 0.5987], ["N", 0.504, 0.835, 0.5977], ["N", 0.504, 0.3336, 0.5973], ["N", 0.6696, 0.668, 0.5973], ["N", 0.8367, 0.9995, 0.5985], ["N", 0.6683, 0.1669, 0.5978], ["N", 0.8322, 0.4982, 0.5967], ["N", 0.0026, 0.8342, 0.5975], ["N", 0.0003, 0.3302, 0.5967], ["Ga", 0.1678, 0.6678, 0.5542], ["Ga", 0.3337, 0.0001, 0.5549], ["Ga", 0.1663, 0.1663, 0.5541], ["Ga", 0.3331, 0.4996, 0.5555], ["Ga", 0.501, 0.834, 0.5551], ["Ga", 0.5011, 0.3336, 0.5549], ["Ga", 0.667, 0.6673, 0.5547], ["Ga", 0.834, 1.0, 0.5556], ["Ga", 0.667, 0.167, 0.5553], ["Ga", 0.8318, 0.4992, 0.5544], ["Ga", 0.0006, 0.8341, 0.5549], ["Ga", 1.0, 0.3318, 0.5544], ["N", 0.0, 0.5, 0.5407], ["N", 0.1667, 0.8333, 0.5407], ["N", 0.0, 0.0, 0.5407], ["N", 0.1667, 0.3333, 0.5407], ["N", 0.3333, 0.6667, 0.5407], ["N", 0.3333, 0.1667, 0.5407], ["N", 0.5, 0.5, 0.5407], ["N", 0.6667, 0.8333, 0.5407], ["N", 0.5, 0.0, 0.5407], ["N", 0.6667, 0.3333, 0.5407], ["N", 0.8333, 0.6667, 0.5407], ["N", 0.8333, 0.1667, 0.5407], ["Ga", 0.0, 0.5, 0.4981], ["Ga", 0.1667, 0.8333, 0.4981], ["Ga", 0.0, 0.0, 0.4981], ["Ga", 0.1667, 0.3333, 0.4981], ["Ga", 0.3333, 0.6667, 0.4981], ["Ga", 0.3333, 0.1667, 0.4981], ["Ga", 0.5, 0.5, 0.4981], ["Ga", 0.6667, 0.8333, 0.4981], ["Ga", 0.5, 0.0, 0.4981], ["Ga", 0.6667, 0.3333, 0.4981], ["Ga", 0.8333, 0.6667, 0.4981], ["Ga", 0.8333, 0.1667, 0.4981], ["N", 0.1667, 0.6667, 0.4841], ["N", 0.3333, 1.0, 0.4841], ["N", 0.1667, 0.1667, 0.4841], ["N", 0.3333, 0.5, 0.4841], ["N", 0.5, 0.8333, 0.4841], ["N", 0.5, 0.3333, 0.4841], ["N", 0.6667, 0.6667, 0.4841], ["N", 0.8333, 1.0, 0.4841], ["N", 0.6667, 0.1667, 0.4841], ["N", 0.8333, 0.5, 0.4841], ["N", 0.0, 0.8333, 0.4841], ["N", 1.0, 0.3333, 0.4841], ["Ga", 0.1667, 0.6667, 0.4415], ["Ga", 0.3333, 1.0, 0.4415], ["Ga", 0.1667, 0.1667, 0.4415], ["Ga", 0.3333, 0.5, 0.4415], ["Ga", 0.5, 0.8333, 0.4415], ["Ga", 0.5, 0.3333, 0.4415], ["Ga", 0.6667, 0.6667, 0.4415], ["Ga", 0.8333, 1.0, 0.4415], ["Ga", 0.6667, 0.1667, 0.4415], ["Ga", 0.8333, 0.5, 0.4415], ["Ga", 0.0, 0.8333, 0.4415], ["Ga", 1.0, 0.3333, 0.4415], ["N", 0.0, 0.5, 0.4276], ["N", 0.1667, 0.8333, 0.4276], ["N", 0.0, 0.0, 0.4276], ["N", 0.1667, 0.3333, 0.4276], ["N", 0.3333, 0.6667, 0.4276], ["N", 0.3333, 0.1667, 0.4276], ["N", 0.5, 0.5, 0.4276], ["N", 0.6667, 0.8333, 0.4276], ["N", 0.5, 0.0, 0.4276], ["N", 0.6667, 0.3333, 0.4276], ["N", 0.8333, 0.6667, 0.4276], ["N", 0.8333, 0.1667, 0.4276], ["Ga", 0.0, 0.5, 0.3849], ["Ga", 0.1667, 0.8333, 0.3849], ["Ga", 0.0, 0.0, 0.3849], ["Ga", 0.1667, 0.3333, 0.3849], ["Ga", 0.3333, 0.6667, 0.3849], ["Ga", 0.3333, 0.1667, 0.3849], ["Ga", 0.5, 0.5, 0.3849], ["Ga", 0.6667, 0.8333, 0.3849], ["Ga", 0.5, 0.0, 0.3849], ["Ga", 0.6667, 0.3333, 0.3849], ["Ga", 0.8333, 0.6667, 0.3849], ["Ga", 0.8333, 0.1667, 0.3849], ["N", 0.1667, 0.6667, 0.371], ["N", 0.3333, 1.0, 0.371], ["N", 0.1667, 0.1667, 0.371], ["N", 0.3333, 0.5, 0.371], ["N", 0.5, 0.8333, 0.371], ["N", 0.5, 0.3333, 0.371], ["N", 0.6667, 0.6667, 0.371], ["N", 0.8333, 1.0, 0.371], ["N", 0.6667, 0.1667, 0.371], ["N", 0.8333, 0.5, 0.371], ["N", 0.0, 0.8333, 0.371], ["N", 1.0, 0.3333, 0.371], ["H", 0.3333, 1.0, 0.3488], ["H", 0.1667, 0.1667, 0.3488], ["H", 0.3333, 0.5, 0.3488], ["H", 0.5, 0.8333, 0.3488], ["H", 0.6667, 0.6667, 0.3488], ["H", 0.6667, 0.1667, 0.3488], ["H", 0.8333, 0.5, 0.3488], ["H", 0.0, 0.8333, 0.3488], ["H", 1.0, 0.3333, 0.3488], ["Ga", 0.9986, 0.4989, 0.0016], ["Ga", 0.1643, 0.829, 0.9999], ["Ga", 0.0134, 0.0026, 0.9954], ["Ga", 0.1671, 0.3341, 0.9976], ["Ga", 0.3377, 0.6681, 0.9995], ["Ga", 0.3374, 0.1711, 0.0016], ["Ga", 0.5038, 0.5015, 0.9992], ["Ga", 0.6701, 0.8384, 0.9991], ["Ga", 0.4984, 0.9989, 0.0003], ["Ga", 0.6738, 0.3367, 0.0002], ["Ga", 0.8337, 0.6674, 0.0022], ["Ga", 0.8371, 0.1653, 0.0007], ["N", 0.1686, 0.6663, 0.0136], ["N", 0.3319, 0.9991, 0.0137], ["N", 0.1695, 0.1693, 0.0132], ["N", 0.3346, 0.4987, 0.0131], ["N", 0.502, 0.8361, 0.0142], ["N", 0.5062, 0.3358, 0.0138], ["N", 0.6657, 0.6702, 0.0141], ["N", 0.8435, 0.0012, 0.0122], ["N", 0.668, 0.1647, 0.0133], ["N", 0.8357, 0.5015, 0.0157], ["N", 0.0038, 0.8369, 0.0137], ["N", 0.0016, 0.3322, 0.0141], ["Ga", 0.1673, 0.6669, 0.0563], ["Ga", 0.3328, 0.9995, 0.0565], ["Ga", 0.1659, 0.1668, 0.0558], ["Ga", 0.3331, 0.4992, 0.0558], ["Ga", 0.5002, 0.8335, 0.0564], ["Ga", 0.5013, 0.3345, 0.0564], ["Ga", 0.6658, 0.6671, 0.0564], ["Ga", 0.8356, 0.9997, 0.0556], ["Ga", 0.6667, 0.1663, 0.0563], ["Ga", 0.8336, 0.5001, 0.0573], ["Ga", 0.001, 0.835, 0.0562], ["Ga", 0.0009, 0.3331, 0.0565], ["N", 0.0, 0.5, 0.0705], ["N", 0.1667, 0.8333, 0.0705], ["N", 0.0, 0.0, 0.0705], ["N", 0.1667, 0.3333, 0.0705], ["N", 0.3333, 0.6667, 0.0705], ["N", 0.3333, 0.1667, 0.0705], ["N", 0.5, 0.5, 0.0705], ["N", 0.6667, 0.8333, 0.0705], ["N", 0.5, 0.0, 0.0705], ["N", 0.6667, 0.3333, 0.0705], ["N", 0.8333, 0.6667, 0.0705], ["N", 0.8333, 0.1667, 0.0705], ["Ga", 0.0, 0.5, 0.1132], ["Ga", 0.1667, 0.8333, 0.1132], ["Ga", 0.0, 0.0, 0.1132], ["Ga", 0.1667, 0.3333, 0.1132], ["Ga", 0.3333, 0.6667, 0.1132], ["Ga", 0.3333, 0.1667, 0.1132], ["Ga", 0.5, 0.5, 0.1132], ["Ga", 0.6667, 0.8333, 0.1132], ["Ga", 0.5, 0.0, 0.1132], ["Ga", 0.6667, 0.3333, 0.1132], ["Ga", 0.8333, 0.6667, 0.1132], ["Ga", 0.8333, 0.1667, 0.1132], ["N", 0.1667, 0.6667, 0.1271], ["N", 0.3333, 1.0, 0.1271], ["N", 0.1667, 0.1667, 0.1271], ["N", 0.3333, 0.5, 0.1271], ["N", 0.5, 0.8333, 0.1271], ["N", 0.5, 0.3333, 0.1271], ["N", 0.6667, 0.6667, 0.1271], ["N", 0.8333, 1.0, 0.1271], ["N", 0.6667, 0.1667, 0.1271], ["N", 0.8333, 0.5, 0.1271], ["N", 0.0, 0.8333, 0.1271], ["N", 1.0, 0.3333, 0.1271], ["Ga", 0.1667, 0.6667, 0.1697], ["Ga", 0.3333, 1.0, 0.1697], ["Ga", 0.1667, 0.1667, 0.1697], ["Ga", 0.3333, 0.5, 0.1697], ["Ga", 0.5, 0.8333, 0.1697], ["Ga", 0.5, 0.3333, 0.1697], ["Ga", 0.6667, 0.6667, 0.1697], ["Ga", 0.8333, 1.0, 0.1697], ["Ga", 0.6667, 0.1667, 0.1697], ["Ga", 0.8333, 0.5, 0.1697], ["Ga", 0.0, 0.8333, 0.1697], ["Ga", 1.0, 0.3333, 0.1697], ["N", 0.0, 0.5, 0.1837], ["N", 0.1667, 0.8333, 0.1837], ["N", 0.0, 0.0, 0.1837], ["N", 0.1667, 0.3333, 0.1837], ["N", 0.3333, 0.6667, 0.1837], ["N", 0.3333, 0.1667, 0.1837], ["N", 0.5, 0.5, 0.1837], ["N", 0.6667, 0.8333, 0.1837], ["N", 0.5, 0.0, 0.1837], ["N", 0.6667, 0.3333, 0.1837], ["N", 0.8333, 0.6667, 0.1837], ["N", 0.8333, 0.1667, 0.1837], ["Ga", 0.0, 0.5, 0.2263], ["Ga", 0.1667, 0.8333, 0.2263], ["Ga", 0.0, 0.0, 0.2263], ["Ga", 0.1667, 0.3333, 0.2263], ["Ga", 0.3333, 0.6667, 0.2263], ["Ga", 0.3333, 0.1667, 0.2263], ["Ga", 0.5, 0.5, 0.2263], ["Ga", 0.6667, 0.8333, 0.2263], ["Ga", 0.5, 0.0, 0.2263], ["Ga", 0.6667, 0.3333, 0.2263], ["Ga", 0.8333, 0.6667, 0.2263], ["Ga", 0.8333, 0.1667, 0.2263], ["N", 0.1667, 0.6667, 0.2403], ["N", 0.3333, 1.0, 0.2403], ["N", 0.1667, 0.1667, 0.2403], ["N", 0.3333, 0.5, 0.2403], ["N", 0.5, 0.8333, 0.2403], ["N", 0.5, 0.3333, 0.2403], ["N", 0.6667, 0.6667, 0.2403], ["N", 0.8333, 1.0, 0.2403], ["N", 0.6667, 0.1667, 0.2403], ["N", 0.8333, 0.5, 0.2403], ["N", 0.0, 0.8333, 0.2403], ["N", 1.0, 0.3333, 0.2403], ["H", 0.3333, 1.0, 0.2625], ["H", 0.1667, 0.1667, 0.2625], ["H", 0.3333, 0.5, 0.2625], ["H", 0.5, 0.8333, 0.2625], ["H", 0.6667, 0.6667, 0.2625], ["H", 0.6667, 0.1667, 0.2625], ["H", 0.8333, 0.5, 0.2625], ["H", 0.0, 0.8333, 0.2625], ["H", 1.0, 0.3333, 0.2625], ["O", 0.8482, 0.6604, 0.651], ["O", 0.9231, 0.6023, 0.9093], ["Y", 0.04, 0.9188, 0.7324], ["Y", 0.024, 0.5309, 0.7426], ["O", 0.4979, 0.6834, 0.7682], ["Y", 0.9983, 0.6057, 0.8663], ["O", 0.469, 0.0018, 0.959], ["Y", 0.9138, 0.0746, 0.8024], ["O", 0.6325, 0.5309, 0.7279], ["O", 0.1752, 0.2281, 0.8931], ["O", 0.9699, 0.7022, 0.7537], ["Y", 0.7069, 0.8511, 0.746], ["O", 0.5651, 0.189, 0.7173], ["O", 0.9243, 0.3067, 0.7198], ["O", 0.284, 0.3372, 0.7028], ["O", 0.9911, 0.4766, 0.9617], ["O", 0.4945, 0.9988, 0.6522], ["O", 0.0242, 0.2959, 0.7843], ["O", 0.5108, 0.4954, 0.9588], ["Y", 0.9229, 0.3984, 0.8075], ["O", 0.9646, 0.0323, 0.7579], ["O", 0.6976, 0.2199, 0.9136], ["O", 0.5455, 0.0445, 0.86], ["O", 0.0127, 0.4171, 0.8519], ["O", 0.8354, 0.1677, 0.9588], ["Y", 0.4713, 0.1548, 0.6754], ["O", 0.3025, 0.4696, 0.8265], ["Y", 0.7116, 0.1733, 0.7461], ["Y", 0.9619, 0.802, 0.9307], ["Y", 0.2939, 0.6041, 0.7919], ["O", 0.1996, 0.6338, 0.885], ["O", 0.744, 0.9239, 0.8332], ["O", 0.0574, 0.0105, 0.9549], ["Y", 0.6113, 0.7207, 0.8126], ["O", 0.8289, 0.8264, 0.7082], ["O", 0.7353, 0.3669, 0.8649], ["O", 0.2187, 0.5064, 0.7457], ["Y", 0.8496, 0.3387, 0.6776], ["Y", 0.1665, 0.0411, 0.8652], ["O", 0.7988, 0.1877, 0.8235], ["O", 0.7081, 0.0068, 0.7749], ["Y", 0.093, 0.2608, 0.7413], ["Y", 0.0027, 0.1407, 0.9255], ["O", 0.3195, 0.0221, 0.9057], ["Y", 0.4252, 0.4992, 0.7387], ["Ti", 0.8484, 0.323, 0.9407], ["O", 0.8385, 0.1709, 0.6524], ["O", 0.7838, 0.7682, 0.7828], ["Y", 0.7028, 0.5063, 0.9299], ["Y", 0.204, 0.4295, 0.87], ["Y", 0.8192, 0.2269, 0.8712], ["Y", 0.6361, 0.0038, 0.9297], ["Y", 0.6436, 0.4672, 0.8407], ["Y", 0.1692, 0.5513, 0.9316], ["Y", 0.588, 0.0229, 0.8125], ["Y", 0.6812, 0.6343, 0.6848], ["Y", 0.3171, 0.2928, 0.8101], ["O", 0.6776, 0.9824, 0.7105], ["Y", 0.3748, 0.8283, 0.8663], ["O", 0.3412, 0.6798, 0.6512], ["Y", 0.3376, 0.3306, 0.9302], ["O", 0.4925, 0.6528, 0.701], ["O", 0.6551, 0.8626, 0.96], ["O", 0.041, 0.108, 0.7046], ["O", 0.6666, 0.3216, 0.6538], ["O", 0.8131, 0.055, 0.8994], ["O", 0.997, 0.5026, 0.6475], ["O", 0.0299, 0.0208, 0.6523], ["O", 0.3454, 0.169, 0.9607], ["O", 0.7106, 0.3501, 0.9609], ["O", 0.5309, 0.8267, 0.8989], ["Ti", 0.0065, 0.66, 0.6639], ["O", 0.7257, 0.7103, 0.9156], ["O", 0.1581, 0.814, 0.6517], ["O", 0.3247, 0.1825, 0.6496], ["O", 0.2602, 0.0715, 0.704], ["O", 0.1699, 0.8351, 0.958], ["O", 0.9698, 0.5831, 0.6994], ["O", 0.8207, 0.3993, 0.7651], ["O", 0.9812, 0.9306, 0.8914], ["O", 0.6751, 0.8321, 0.6533], ["O", 0.8323, 0.6628, 0.9635], ["O", 0.5585, 0.4746, 0.7984], ["Y", 0.7478, 0.558, 0.7684], ["O", 0.1125, 0.1115, 0.8262], ["Y", 0.3319, 0.4945, 0.669], ["Y", 0.0648, 0.7839, 0.7981], ["O", 0.4157, 0.2445, 0.8462], ["O", 0.1614, 0.3063, 0.6512], ["O", 0.9841, 0.344, 0.9116], ["O", 0.3286, 0.5085, 0.9103], ["O", 0.1084, 0.6147, 0.79], ["Y", 0.8541, 0.0083, 0.6788], ["Ti", 0.1869, 0.1666, 0.6781], ["Ti", 0.3139, 0.0043, 0.9451], ["O", 0.1538, 0.8318, 0.8474], ["O", 0.4303, 0.7876, 0.8224], ["O", 0.5346, 0.1264, 0.778], ["O", 0.1986, 0.9566, 0.7674], ["O", 0.1605, 0.3268, 0.9572], ["Y", 0.5215, 0.2053, 0.8829], ["O", 0.8719, 0.5793, 0.8207], ["Y", 0.5109, 0.8419, 0.6784], ["O", 0.6478, 0.6498, 0.8535], ["Y", 0.5208, 0.6745, 0.9327], ["Y", 0.7546, 0.8495, 0.878], ["Y", 0.3824, 0.1345, 0.7492], ["O", 0.3082, 0.2839, 0.7618], ["O", 0.5176, 0.5096, 0.6511], ["O", 0.5178, 0.3751, 0.9047], ["O", 0.3441, 0.6689, 0.9599]]}, "definitions": "The barrier for holes is the channel's valence edge less the insulator's, and that for electrons is the insulator's conduction edge less the channel's. By our own rule, the glass's valence edge passes over one filled level for every 20 anions, which in oxides usually puts it 0.2 to 0.7 eV under the highest, and with nitrogen can put it further. Its conduction edge passes over up to as many empty levels that are spread over fewer than ten atoms.", "run_times": ["r²SCAN and HSE06 on the channel's crystal (4 atoms): 11 s on 16 vCPUs (Intel Xeon).", "melt, quench and vibrations of the glass with PET-MAD, 6 runs (102 atoms): 833 to 969 s each on 4 vCPUs (Intel Xeon).", "r²SCAN relaxation of the glass in the DFT code, 6 runs (102 atoms): 126 to 508 s each on 16 vCPUs (AMD EPYC, Intel Xeon).", "levels of the glass in the DFT code, once with HSE06 and twice with dielectric-dependent PBE0, 6 runs (102 atoms): 222 to 388 s each on 16 vCPUs (AMD EPYC, Intel Xeon).", "melt and quench of the insulator on the channel with PET-MAD, 10 runs (279 atoms): 524 to 1,206 s each on 16 vCPUs (AMD EPYC, Intel Xeon).", "r²SCAN relaxation of the stack in the DFT code, 10 runs (369 atoms): 256 to 1,077 s each on 16 vCPUs (AMD EPYC, Intel Xeon)."]}